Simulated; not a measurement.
{"formula": "TiFe2Pt9", "space_group": "P4/mmm", "property": "electric field gradients and quadrupole couplings", "method": {"name": "r²SCAN", "program": "dft", "known_error": "These runs use the DFT code's usual PAW data, as the ground state did."}, "notes": ["The gradients are for atoms at rest. Vzz is the tensor's principal value of largest size. A coupling is the size of eQVzz/h, for the isotope's tabulated quadrupole moment Q (Stone, IAEA, INDC(NDS)-0833, 2021). A site's number counts its element's sites in the structure's order.", "Spin–orbit coupling is left out, which can move the gradients at and beside Pt. In our tests it moved some heavy elements' by next to nothing, and Bi's in Bi₂Se₃ by over half.", "The remaining notes are on the crystal's structure and ground state.", "r²SCAN can give a metal moments that are too large, or that the real one lacks, and can choose the wrong order."], "caution": "Some of these results are doubtful; see the notes after them.", "structure": {"cell": {"a": 3.894, "c": 11.695}, "sites": [["Ti", "1a", 0, 0, 0], ["Fe", "2g", 0, 0, 0.3375], ["Pt", "1c", 0.5, 0.5, 0], ["Pt", "2e", 0, 0.5, 0.5], ["Pt", "2h", 0.5, 0.5, 0.3332], ["Pt", "4i", 0, 0.5, 0.1661]], "relaxed_in": "r²SCAN", "starting_structure": "a calculated one from the Alexandria database"}, "values": {"sites": {"Ti": {"Vzz_1e21_V_per_m2": -0.27, "asymmetry": 0.01, "isotope": "49Ti", "quadrupole_coupling_size_MHz": 1.6, "highest_NQR_line_MHz": 0.343}, "Fe": {"Vzz_1e21_V_per_m2": 0.27, "asymmetry": 0.68}, "Pt1": {"Vzz_1e21_V_per_m2": -8.38, "asymmetry": 0.07, "Vzz_axis": "along c"}, "Pt2": {"Vzz_1e21_V_per_m2": -6.42, "asymmetry": 0.27, "Vzz_axis": "at right angles to c"}, "Pt3": {"Vzz_1e21_V_per_m2": -5.03, "asymmetry": 0.23, "Vzz_axis": "along c"}, "Pt4": {"Vzz_1e21_V_per_m2": -5.75, "asymmetry": 0.06, "Vzz_axis": "at right angles to c"}}}, "ground_state": {"method": "r²SCAN", "program": "dft", "energy_above_hull_meV_per_atom": 0, "magnetic_order": "antiferromagnetic"}, "notes_on_the_results": {"notes": ["By Löwdin's projections in the DFT code, Pt1's d orbitals hold 8.94 electrons, and dxy + dx²−y² − (dxz + dyz)/2 − dz² is +0.02, with z along the axis of Vzz; Pt2's d orbitals hold 9.00 electrons, and dxy + dx²−y² − (dxz + dyz)/2 − dz² is +0.06, with z along the axis of Vzz; Pt4's d orbitals hold 8.97 electrons, and dxy + dx²−y² − (dxz + dyz)/2 − dz² is +0.05, with z along the axis of Vzz. These counts move charge from anions to cations, so they compare only between sites with like neighbours, and to about 0.03 electron. A positive imbalance makes Vzz more positive, but uneven p orbitals, which aren't counted, often outweigh it.", "The gradient at Pt1, Pt2, Pt3 and Pt4 is what is left of large parts that cancel.", "At Ti and Fe, a coarser mesh of k-points may change the gradient by up to a quarter, or by 0.04 × 10²¹ V/m² where it is small.", "We haven't compared a gradient at Pt1, Pt2, Pt3 and Pt4 with measurement, so the known error doesn't cover it.", "The gradients are those of the magnetic state, whose order, uneven filling of the orbitals or slight distortion can give a site a gradient or an asymmetry that the structure's symmetry forbids. Where it makes a site's atoms differ, the largest is given. Vzz runs from −6.42 to −3.43 at Pt2 and from −5.75 to −5.53 at Pt4. An NQR line leaves out the hyperfine field of that order, which would split it."]}, "run_times": {"this_property": ["r²SCAN single point with electric field gradients (24 atoms, 528 k-points, spin-polarised): 3.0 min on 16 vCPUs (Intel Xeon).", "r²SCAN single point with electric field gradients on a coarser k-mesh as a check (24 atoms, 320 k-points, spin-polarised): 5.2 min on 16 vCPUs (Intel Xeon).", "r²SCAN single point (24 atoms, 320 k-points, spin-polarised): 97 s on 16 vCPUs (AMD EPYC).", "Together these used 2.6 vCPU-hours."]}}